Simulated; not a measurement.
{"formula": "Ag3Au8In2", "space_group": "Cmmm", "property": "Mössbauer parameters", "of": {"nucleus": "197Au"}, "method": {"name": "r²SCAN", "program": "dft", "known_error": "Those of linear gold(I) were 11 to 38% too small, and those of square-planar gold(III) up to 1.9 mm/s off, most of all where the measured one is near zero."}, "notes": ["Spin–orbit coupling is left out, which can move the gradients at and beside Au and In. In our tests it moved some heavy elements' by next to nothing, and Bi's in Bi₂Se₃ by over half."], "structure": {"cell": {"a": 7.825, "b": 16.966, "c": 3.926}, "sites": [["Ag", "2a", 0, 0, 0], ["Ag", "4h", 0.2795, 0, 0.5], ["Au", "4j", 0, 0.1251, 0.5], ["Au", "4j", 0, 0.3679, 0.5], ["Au", "8p", 0.2461, 0.3739, 0], ["In", "4i", 0, 0.2474, 0]], "relaxed_in": "r²SCAN", "starting_structure": "a calculated one from the Alexandria database"}, "values": {"sites": {"Au1": {"isomer_shift_mm_per_s": null, "quadrupole_splitting_mm_per_s": 1.45, "Vzz_1e21_V_per_m2": 13.7, "asymmetry": 0.05, "Vzz_axis": "along b"}, "Au2": {"isomer_shift_mm_per_s": null, "quadrupole_splitting_mm_per_s": 1.88, "Vzz_1e21_V_per_m2": 17.5, "asymmetry": 0.29, "Vzz_axis": "along b"}, "Au3": {"isomer_shift_mm_per_s": null, "quadrupole_splitting_mm_per_s": 1.84, "Vzz_1e21_V_per_m2": 17.3, "asymmetry": 0.16, "Vzz_axis": "at 85° to its shortest bond (to Au)"}}}, "ground_state": {"method": "r²SCAN", "program": "dft", "energy_above_hull_meV_per_atom": 52, "magnetic_order": "none"}, "notes_on_the_results": {"notes": ["The parameters are for atoms at rest. Velocities are for the γ ray of 77.3 keV. The splitting has the sign of eQVzz, for the ground level's tabulated quadrupole moment Q of +547 mb (Stone, IAEA, INDC(NDS)-0833, 2021). A site's number counts its element's sites in the structure's order.", "At Au1 the isomer shift comes out as +1.54 mm/s.", "At Au2 the isomer shift comes out as +2.15 mm/s.", "At Au3 the isomer shift comes out as +1.75 mm/s.", "By Löwdin's projections in the DFT code, Au1's d orbitals hold 9.72 electrons, and dxy + dx²−y² − (dxz + dyz)/2 − dz² is −0.01, with z along the axis of Vzz; Au2's d orbitals hold 9.71 electrons, and dxy + dx²−y² − (dxz + dyz)/2 − dz² is −0.02, with z along the axis of Vzz; Au3's d orbitals hold 9.72 electrons, and dxy + dx²−y² − (dxz + dyz)/2 − dz² is −0.02, with z along the axis of Vzz. These counts move charge from anions to cations, so they compare only between sites with like neighbours, and to about 0.03 electron. A positive imbalance makes Vzz more positive, but uneven p orbitals, which aren't counted, often outweigh it.", "The isomer shift is against a source in Pt, from the density at the nucleus by a straight line that is fitted to the measured shifts of 12 sites. It misses those by nearly a fifth of their range, so the shift isn't given as a value."]}, "run_times": {"this_property": ["r²SCAN single point with electric field gradients (13 atoms, 704 k-points): 3.1 min on 4 vCPUs (Intel Xeon).", "r²SCAN single point with electric field gradients on a coarser k-mesh as a check (13 atoms, 360 k-points): 2.0 min on 4 vCPUs (Intel Xeon).", "r²SCAN single point (13 atoms, 360 k-points): 35 s on 16 vCPUs (Intel Xeon).", "Together these used 30 vCPU-minutes."]}}